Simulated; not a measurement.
{"formula": "Ca4GaN", "space_group": "Cmcm", "property": "electric field gradients and quadrupole couplings", "method": {"name": "r²SCAN+rVV10", "program": "dft", "known_error": "In our tests on 74 crystals, none a known magnet or with a U, 83 quadrupole couplings lay typically 10% from the measured ones, but small ones can be far off, and in four salts with nearly degenerate d orbitals Fe's Mössbauer splittings were mostly 1.6 to 3 times too large."}, "notes": ["The gradients are for atoms at rest. Vzz is the tensor's principal value of largest size. A coupling is the size of eQVzz/h, for the isotope's tabulated quadrupole moment Q (Stone, IAEA, INDC(NDS)-0833, 2021). A site's number counts its element's sites in the structure's order.", "The gradients are those of the magnetic state, whose order, uneven filling of the orbitals or slight distortion can give a site a gradient or an asymmetry that the structure's symmetry forbids. Where it makes a site's atoms differ, the largest is given. An NQR line leaves out the hyperfine field of that order, which would split it.", "The remaining notes are on the crystal's structure and ground state.", "r²SCAN+rVV10 can give a metal moments that are too large, or that the real one lacks, and can choose the wrong order."], "caution": "Some of these results are doubtful; see the notes after them.", "structure": {"cell": {"a": 4.869, "b": 18.105, "c": 6.933}, "sites": [["Ca", "4a", 0, 0, 0], ["Ca", "4c", 0, 0.4149, 0.25], ["Ca", "8f", 0, 0.1788, 0.5033], ["Ga", "4c", 0, 0.6101, 0.25], ["N", "4c", 0, 0.9065, 0.25]], "relaxed_in": "r²SCAN+rVV10", "starting_structure": "a calculated one from the Alexandria database"}, "values": {"sites": {"Ca1": {"Vzz_1e21_V_per_m2": -8.92, "asymmetry": 0.1, "isotope": "43Ca", "quadrupole_coupling_size_MHz": 8.8, "highest_NQR_line_MHz": 1.88}, "Ca2": {"Vzz_1e21_V_per_m2": -8.21, "asymmetry": 0.33, "isotope": "43Ca", "quadrupole_coupling_size_MHz": 8.1, "highest_NQR_line_MHz": 1.72}, "Ca3": {"Vzz_1e21_V_per_m2": -4.4, "asymmetry": 0.24, "isotope": "43Ca", "quadrupole_coupling_size_MHz": 4.34, "highest_NQR_line_MHz": 0.925}, "Ga": {"Vzz_1e21_V_per_m2": -4.46, "asymmetry": 0.61, "Vzz_axis": "along c (towards a neighbouring Ca)", "isotope": "69Ga", "quadrupole_coupling_size_MHz": 18.5, "highest_NQR_line_MHz": 9.79}, "N": {"Vzz_1e21_V_per_m2": -0.8, "asymmetry": 0.53, "isotope": "14N", "quadrupole_coupling_size_MHz": 0.395, "highest_NQR_line_MHz": 0.349}}}, "ground_state": {"method": "r²SCAN+rVV10", "program": "dft", "energy_above_hull_meV_per_atom": 31, "magnetic_order": "ferromagnetic", "kind_of_order_is_decided_in_this_method": false}, "notes_on_the_results": {"notes": ["At Ga, a coarser mesh of k-points changes the gradient by 9%.", "By Löwdin's projections, Ga's p orbital along the axis of Vzz holds 1.04 electrons, and the two across it 0.94 each on average. These counts move charge from anions to cations, so they compare only between sites with like neighbours, and to about 0.03 electron. In our tests an imbalance of under 0.2 electron followed the gradient poorly.", "At Ca1, Ca2, Ca3 and N, a coarser mesh of k-points may change the gradient by up to a quarter, or by 0.04 × 10²¹ V/m² where it is small.", "The remaining notes are on the crystal's structure and ground state.", "The magnetic order is undecided, since no order with opposed spins was tried."]}, "run_times": {"this_property": ["r²SCAN+rVV10 single point with electric field gradients, 2 runs (12 atoms, spin-polarised): 77 s (320 k-points) and 86 s (756 k-points) on 16 vCPUs (AMD EPYC).", "r²SCAN+rVV10 single point (12 atoms, 320 k-points, spin-polarised): 75 s on 16 vCPUs (AMD EPYC).", "Together these used 63 vCPU-minutes."]}}